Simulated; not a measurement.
{"formula": "ZnO", "space_group": "P6_3mc", "property": "point defect", "of": {"defect": "B on Zn's site"}, "method": {"name": "HSE06 supercell at one k-point, with the atoms relaxed from where r²SCAN left them after a search in PBEsol, and corrected for its size, with r²SCAN's changes of energy in a larger supercell of 140 atoms", "program": "VASP 6.6.1, with our DFT code for the band gap and the permittivities, and pydefect 0.10.1 for the correction", "known_error": "This sort of defect wasn't checked systematically, but donors' levels deeper than 0.1 eV were 0.3 eV from measured ones on average, and anion vacancies' 0.5 eV; those tests had no larger supercell and no relaxation in the hybrid. This method failed a later check on impurities of many sorts, though it would have passed without the cases in Ge. It missed 11 of 52 measured levels, and we allowed at most a fifth. With each missed one put at a band edge, it was off by 17% of the gap on average, and a guess of mid-gap by 24%. That leaves out 54 more, which it hadn't settled or hadn't been run for. Of the 33 in hosts other than Ge it missed 2, and was off by 9%, against that guess's 24%."}, "notes": ["Charges from +1 to −1 were calculated, in a supercell of 72 atoms whose images lie 9.7 Å apart. There, at one mean-value k-point, away from Γ, VASP relaxed eight defect structures with PBEsol, and then, with r²SCAN, the best at each charge that the defect held. A relaxation stops, often at its first step in the second functional, once it is predicted to gain under 4 meV more in the first or 8 meV in the second, and that gain is counted. One that runs out of steps may have up to 50 meV left. The size correction (after Kumagai and Oba) uses a static permittivity of 8.8 to 9.7 by axis.", "A DX centre isn't ruled out, since the search has missed that deep state of charge −1 in other such donors. Only the nearest neighbours are listed, so longer bonds may be left out.", "The remaining notes are on the crystal's structure and ground state.", "The gap of an oxide of Zn, Cd, In or tetravalent Sn in r²SCAN is often half the real one."], "caution": "Some of these results are doubtful; see the notes after them.", "values": {"host_band_gap_eV": 2.53, "stable_charges": [1, 0], "further_charges_may_be_stable": true, "transition_levels": [{"charges": "+1/0", "above_valence_band_eV": 2.49, "below_conduction_band_eV": 0.03, "kind": "shallow donor"}]}, "structure": {"cell": {"a": 3.235, "c": 5.212}, "sites": [["Zn", "2b", "1/3", "2/3", 0], ["O", "2b", "1/3", "2/3", 0.3795]], "relaxed_in": "r²SCAN", "starting_structure": "a measured one from the Crystallography Open Database"}, "ground_state": {"method": "r²SCAN", "program": "our DFT code", "energy_above_hull_meV_per_atom": 0, "magnetic_order": "none"}, "notes_on_the_results": {"notes": ["VASP then relaxed the perfect cell and two of the defect's structures in HSE06, on the same lattice. The perfect cell's atoms hardly moved. The valence-band top is the perfect cell's highest level, moved by r²SCAN's step from its k-point to the true top, and the gap of 2.5 eV is HSE06's by our DFT code.", "With r²SCAN, VASP also relaxed the states that are stable or nearly so in a larger supercell, of 140 atoms whose images lie 12.4 Å apart, and corrected them likewise. That changed their energies by −0.22 eV at +1. HSE06 wasn't run in that cell, and its energies at those charges are given the same changes.", "As the Fermi level rises through the gap, the defect's charge goes from +1 to 0. (+1/0) is shallow: no deeper state of its electron was found, and a hydrogen-like model with a calculated band mass of 0.2 free-electron masses binds it by roughly 0.034 eV. No negative state was found to be stable in the gap.", "Counting from the valence-band top, the study from r²SCAN's energies, in the same gap, has (+1/0) shallow, about 0.034 eV from the conduction-band bottom by a hydrogen-like model.", "At a charge of +1, it has 4 O at 1.54 Å, where Zn had 4 O at 1.97 Å.", "In HSE06 some of the charge is in a band at a charge of 0, so that state is left out.", "The defect's own relaxation in HSE06 gained 0.01 eV at +1.", "These further numbers aren't settled. A state at a charge of 0 isn't counted, since some of the charge is in a band. If it is counted, then by HSE06's own states, at +1 and 0, (+1/0) lies 0.60 eV inside the conduction band. The energy of so spread an electron depends on the cell. At its one k-point, the perfect crystal's lowest empty level lies 0.88 eV above the conduction-band bottom, and the electron gains up to 0.15 eV by exchange with itself.", "A shallow level's depth isn't the hybrid's own, since the model takes its mass and permittivity from the study in r²SCAN. HSE06 often makes so wide a gap too narrow, by a few tenths of an eV or, in the widest, by over 2 eV, so levels may lie further from one edge or both than is given, and one just inside the true gap may be missed."]}, "run_times": {"this_property": ["Our DFT code, r²SCAN single point (4 atoms, 245 k-points): 4 s on 4 vCPUs (Intel Xeon Platinum 8488C).", "Our DFT code, HSE06 single point with band energies (4 atoms, 405 k-points, bands at 1 k-point): 16 s on 16 vCPUs (AMD EPYC).", "Our DFT code, r²SCAN single point with band energies (4 atoms, 486 k-points, bands at 4 k-points): 6 s on 4 vCPUs (Intel Xeon Platinum 8488C).", "Our DFT code, r²SCAN DFPT Γ-point phonons, permittivity and Born charges with their ground state (4 atoms, 600 k-points, 600-point k-mesh for the density and further k-points of its own for the field's response): 44 s on 4 vCPUs (Intel Xeon).", "pydefect, finite-size charge corrections, 9 runs: 2 to 3 s each on 4 vCPUs, summing to 20 s.", "Its runs, timed or not, include those on the perfect crystal, and the semilocal search for the defect's structures."]}}